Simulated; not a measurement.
{"formula": "LaAg", "space_group": "Pm-3m", "property": "the elastic constants, and the bulk, shear and Young's moduli", "method": {"name": "small strains, starting from the crystal as relaxed in rVV10", "program": "VASP 6.6.1", "run_in": "rVV10", "as_run": ["VASP strained the relaxed crystal, in rVV10."], "in_general": "The cell is strained slightly along each independent direction, its atoms are relaxed, and the elastic constants are read from the stresses, in the ground state's own method and magnetic order. The moduli are Hill's means for a dense polycrystal at 0 K. They say how a perfect crystal gives at first, and nothing of when it yields or breaks. Our DFT code, VASP or ABINIT gives the forces and stresses, and our own scripts fit the constants to them. Outside our DFT code they also relax the atoms, and they correct VASP's stress for its cutoff."}, "notes": ["VASP strained the relaxed crystal, in rVV10."], "caution": "Some of these results are doubtful; see the notes after them.", "structure": {"cell": {"a": 3.846}, "sites": [["La", "1a", 0, 0, 0], ["Ag", "1b", 0.5, 0.5, 0.5]], "relaxed_in": "rVV10", "starting_structure": "a calculated one from the Materials Project"}, "values": {"bulk_modulus_in_GPa": 54, "shear_modulus_in_GPa": 14, "Young's_modulus_in_GPa": 38}, "notes_on_the_results": {"notes": ["Elastic constants in GPa (atoms relaxed under strains of about 2%): C₁₁ = 62.9, C₁₂ = 49.1, C₄₄ = 21.7.", "A polycrystal, by Hill's mean: bulk modulus 53.7 GPa, shear modulus 13.7 GPa, Young's modulus 38.0 GPa, Poisson's ratio 0.38. The crystal is so anisotropic that the mean is only a rough guide, since Reuss's and Voigt's bounds put the shear modulus between 11.7 and 15.8 GPa."]}, "run_times": {"this_calculation": ["The learned potential PET-OMat, finite-difference Hessian to precondition DFT's relaxation, 2 runs (2 atoms): 1 s each on 4 vCPUs (Intel Xeon).", "VASP, rVV10 relaxation in a fixed cell for the elastic constants, 2 runs (2 atoms, 21×21×21 k-mesh, 1 step): 3.9 to 4.4 min each on 16 vCPUs.", "Together these used 2.2 vCPU-hours."]}}